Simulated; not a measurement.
{"formula": "Mg2InPN4", "space_group": "Pmn2_1", "property": "refractive index and optical absorption", "method": {"name": "r²SCAN by independent particles, moved to HSE06's gap, without excitons, local fields, phonons or spin–orbit coupling", "program": "dft", "known_error": "In our tests on 54 crystals with direct gaps over 1.2 eV, it missed the refractive index measured below the gap by 3% on average, while Abbe numbers were about a quarter too high, and absorption near the edge was often only half the measured."}, "notes": ["Local fields, which are strong in a molecule or a molecular ion, would lower the index most along its bonds, and can halve the birefringence.", "The onsets share the error of HSE06's gap. In our tests on 150 semiconductors to which it gave 1 to 4 eV, HSE06 missed the measured gap by 0.3 eV on average, and was up to about 1 eV too narrow in ionic ones.", "The remaining notes are on the crystal's structure and ground state.", "The gap in r²SCAN is typically 20 to 30% too narrow, by our tests."], "values": {"refractive_index_at_long_wavelengths": 2.1, "electronic_permittivity": 4.41, "refractive_index_at_589_nm": 2.16, "refractive_index_at_589_nm_by_polarisation": {"along a": 2.21, "along b": 2.1, "along c": 2.16}, "birefringence_at_long_wavelengths": 0.097, "birefringence_at_589_nm": 0.117, "abbe_number": 27, "onset_of_direct_absorption_at_1_per_μm_eV": 4.01, "onset_above_band_gap_eV": 0.8, "onset_of_direct_absorption_at_10_per_μm_eV": 4.7, "direct_absorption_at_589_nm_per_μm": 0, "efficiency_of_an_ideal_solar_cell_0.5_μm_thick_by_direct_absorption_percent": 0.1}, "structure": {"cell": {"a": 6.433, "b": 5.662, "c": 5.231}, "sites": [["Mg", "4b", 0.2473, 0.169, 0], ["In", "2a", 0, 0.352, 0.4983], ["P", "2a", 0, 0.676, 0.9925], ["N", "2a", 0, 0.3938, 0.0828], ["N", "2a", 0, 0.6897, 0.6776], ["N", "4b", 0.2077, 0.8188, 0.1046]], "relaxed_in": "r²SCAN", "starting_structure": "a calculated one from the Alexandria database"}, "ground_state": {"method": "r²SCAN", "program": "dft", "energy_above_hull_meV_per_atom": 8, "magnetic_order": "none"}, "notes_on_the_results": {"notes": ["Every transition is moved up by 0.88 eV, which makes the least direct gap 3.24 eV, as in HSE06. The band gap in HSE06 is 3.21 eV, and without phonons nothing is absorbed between the two.", "The transition across r²SCAN's least direct gap, at Γ, is forbidden or nearly so: its Kane energy 2|p|²/m is under 0.01 eV. The first transition at that point whose mean Kane energy is 1 eV or more lies 0.66 eV higher.", "Direct absorption that is under 1 per μm, but can still matter in a thick piece, begins at the least direct gap of 3.24 eV.", "Some polarisation reaches 1 per μm at 3.93 eV, and at 4.17 eV all of them do, a spread of 0.24 eV. By axis, it is first reached at 3.93 eV along a, 4.17 eV along b and 4.04 eV along c.", "Up to 10 eV, the mean ε₂, smoothed, has peaks of 4.1 at 6.2 eV and 4.6 at 7.9 eV."]}, "run_times": {"this_property": ["HSE06 single point with band energies (16 atoms, 54 k-points, bands at 2 k-points): 52 s on 16 vCPUs (AMD EPYC).", "r²SCAN single point with independent-particle optics, 2 runs (16 atoms, 96 k-points): 23 s (1 k-point for the optics, 23 empty bands) and 4.0 min (44 empty bands) on 4 vCPUs (AMD EPYC).", "Together these used 31 vCPU-minutes."]}}